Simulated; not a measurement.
{"formula": "TiCu2P", "space_group": "I4_1/amd", "property": "electron–phonon coupling and superconductivity", "method": {"name": "Harmonic phonons and their coupling to the electrons by linear response in r²SCAN, without spin–orbit coupling, and then the isotropic Eliashberg equations, with an assumed μ* of 0.13, the conventional value (arXiv:cond-mat/9604124), which we take at the phonons' root mean square energy", "program": "dft", "known_error": "In our tests on 39 superconductors it gave 0.3 to 5.5 times the measured transition temperature, and typically 1.3 times, on 20 its λ was typically 1.5 times the value inferred from experiment, and a few metals that hardly superconduct, or don't, got transitions of up to 12 K."}, "notes": ["The mesh of phonons stands for a supercell 18 Å wide. The electrons' smearing of 0.4 eV, with which the phonons were calculated, can hide a weak charge-density wave. For the sums over the Fermi surface, the phonons and their coupling were interpolated onto a much denser mesh.", "Our own script gets the gap at 0 K, which is Δ and not 2Δ, from the isotropic transition by Mitrović's fit, the coherence length from that gap, and the penetration depth from λ and the plasma energy, as means over directions for a crystal without defects."], "caution": "Some of these results are doubtful; see the notes after them.", "values": {"electron_phonon_coupling_lambda": 0.46, "lambda_by_the_element_that_moves": {"Ti": 0.14, "Cu": 0.21, "P": 0.11}, "three_lowest_branches_share_of_lambda_percent": 13, "most_strongly_coupled_share_of_the_zone_that_gives_half_of_lambda_percent": 20, "superconducting_temperature_K": 0.92, "superconducting_temperature_at_other_mu_star_K": {"0.10": 1.8, "0.16": 0.41}, "superconducting_temperature_anisotropic_K": 2.6, "superconducting_temperature_by_mcmillans_formula_K": 1.1, "superconducting_temperature_by_allen_and_dynes_formula_K": 1.1, "superconducting_gap_meV": 0.14, "gap_spread_percent": 160, "london_penetration_depth_nm": 76, "coherence_length_nm": 310, "sommerfeld_coefficient_with_phonon_enhancement_mJ_per_K2_per_mol_of_formula_units": 7.3, "states_of_both_spins_at_fermi_level_per_eV_per_atom": 0.53, "plasma_energy_eV": 3.1, "root_mean_square_fermi_speed_1e6_m_per_s": 0.3, "coupling_weighted_logarithmic_mean_phonon_energy_meV": 20, "coupling_weighted_root_mean_square_phonon_energy_meV": 26, "lambda_times_mean_square_phonon_energy_meV2": 310, "phonon_energy_below_which_half_of_lambda_lies_meV": 22, "highest_phonon_energy_meV": 47}, "structure": {"origin_choice": 2, "cell": {"a": 3.499, "c": 33.213}, "sites": [["Ti", "8e", 0, 0.25, 0.097], ["Cu", "8e", 0, 0.25, 0.2797], ["Cu", "8e", 0, 0.25, 0.7773], ["P", "8e", 0, 0.25, 0.172]], "relaxed_in": "r²SCAN", "starting_structure": "a calculated one from the Materials Project"}, "ground_state": {"method": "r²SCAN", "program": "dft", "energy_above_hull_meV_per_atom": 27, "magnetic_order": "none"}, "notes_on_the_results": {"notes": ["The density of states is averaged over much less than 0.1 eV, and a mean over that range differs from it.", "The anisotropic transition temperature is from equations that let the gap vary over the Fermi surface, and follow the density of states away from the Fermi level. At a quarter of that temperature, the middle 90% of the states at the Fermi level have gaps of 0.10 to 0.51 meV, a spread of 161% of their mean.", "With an eighth of the points on the mesh for the Fermi surface, λ comes out 4% lower, and the transition 0.2 K lower. The full mesh's density of states is within 3% of the converged one. The phonons' own mesh wasn't refined. The phonons were calculated directly at none of the wavevectors that would double the primitive cell, so an instability there could be missed."]}, "run_times": {"this_property": ["r²SCAN single point, 2 runs (16 atoms): 13 s (49 k-points) and 34 s (400 k-points) on 4 vCPUs (Intel Xeon).", "r²SCAN relaxation (16 atoms, 256 k-points, 4 steps): 13 s on 16 vCPUs (Intel Xeon).", "r²SCAN DFPT electron–phonon coupling with its ground state, Boltzmann resistivity and Eliashberg equations (16 atoms, 200 k-points, 25-point q-mesh, 5,400-point fine k- and q-mesh): 65 min on 60 vCPUs (AMD EPYC).", "Together these used 65 vCPU-hours."]}}